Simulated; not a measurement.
{"formula": "Ba2HfTiO6", "space_group": "P4mm", "property": "point defect", "of": {"defect": "Ti vacancy"}, "method": {"name": "HSE06 supercell at one k-point, with the atoms held where r²SCAN left them after a search in PBEsol, and corrected for its size", "program": "VASP 6.6.1, with our DFT code for the band gap and the permittivities, and pydefect 0.10.1 for the correction"}, "notes": ["Charges from +2 to −4 were calculated, in a supercell of 80 atoms whose images lie 11.5 Å apart. There, at one mean-value k-point, away from Γ, VASP relaxed 41 defect structures with PBEsol, and then, with r²SCAN, the best at each charge that the defect held. A relaxation stops, often at its first step in the second functional, once it is predicted to gain under 4 meV more in the first or 8 meV in the second, and that gain is counted. One that runs out of steps may have up to 50 meV left. The size correction (after Kumagai and Oba) uses a static permittivity of 24 to 56 by axis.", "At a charge of −2 or above, the vacancy's holes can bond the anions around it in many ways. So further starting structures brought those anions together, or moved one towards the empty site. The most promising new structures, if any, were also relaxed in r²SCAN, and count where it finds them clearly lower. A still lower one isn't ruled out.", "Only the nearest neighbours are listed, so longer bonds may be left out.", "The remaining notes are on the crystal's structure and ground state.", "The gap in r²SCAN is typically 20 to 30% too narrow, by our tests."], "caution": "Some of these results are doubtful; see the notes after them.", "structure": {"cell": {"a": 5.75, "c": 4.173}, "sites": [["Ba", "2c", 0.5, 0, 0], ["Hf", "1a", 0, 0, 0.4912], ["Ti", "1b", 0.5, 0.5, 0.529], ["O", "1a", 0, 0, 0.9874], ["O", "1b", 0.5, 0.5, 0.9613], ["O", "4d", 0.257, 0.257, 0.4826]], "relaxed_in": "r²SCAN", "starting_structure": "a calculated one, made by putting other elements into a structure from the Materials Project or the Crystallography Open Database and relaxing it with the learned potential PET-OMat"}, "values": {"host_band_gap_eV": 4.05, "stable_charges": [2, 1, 0, -4], "further_charges_may_be_stable": true, "transition_levels": [{"charges": "+2/+1", "above_valence_band_eV": 0.55, "below_conduction_band_eV": 3.5}, {"charges": "+1/0", "above_valence_band_eV": 0.88, "below_conduction_band_eV": 3.18}, {"charges": "0/-4", "above_valence_band_eV": 1.38, "below_conduction_band_eV": 2.67}]}, "ground_state": {"method": "r²SCAN", "program": "our DFT code", "energy_above_hull_meV_per_atom": 2, "magnetic_order": "none"}, "notes_on_the_results": {"notes": ["VASP then ran HSE06 on eight of the defect's structures and on the perfect cell, with the atoms held. Those are the states that were stable in r²SCAN or might become so, and the hybrid hasn't tested any other charge. The valence-band top is the perfect cell's highest level, moved by r²SCAN's step from its k-point to the true top, and the gap of 4.1 eV is HSE06's by our DFT code. These values leave out spin–orbit coupling, which hardly changes the ground state's gap.", "As the Fermi level rises through the gap, the defect's charge goes from +2 to +1, then 0, then −4. (+2/+1) lies 0.55 eV above the valence-band top and 3.50 eV below the conduction-band bottom. (+1/0) lies 0.88 eV above the valence-band top and 3.18 eV below the conduction-band bottom. (0/−4) lies 1.38 eV above the valence-band top and 2.67 eV below the conduction-band bottom. It takes more than one electron at once (negative U), and there the charge −1 lies 0.33 eV higher, −2 lies 0.83 eV higher and −3 lies 0.53 eV higher.", "Counting from the valence-band top, the study from r²SCAN's energies, in the same gap, has (+2/+1) at 0.30 eV; (+1/0) at 0.92 eV; (0/−4) at 1.30 eV.", "At a charge of −4, its 5 nearest O (at first 1.80 to 1.99 Å away) move by 0.2 to 0.4 Å outwards. At a charge of 0, one O atom nearby moves 1.7 Å, into the empty site, and then has 2 O at 1.48 Å. At a charge of +1, with one unpaired electron and 91% of the atoms' spin on three O, one O atom nearby moves 1.7 Å, into the empty site, and then has 2 O at 1.37 Å. At a charge of +2, one O atom nearby moves 1.7 Å, into the empty site, and then has 2 O at 1.48 Å, while one other O atom moves 1.0 Å, and 5 atoms have between them formed 3 O–O bonds of 1.48 to 1.51 Å.", "At a charge of +1, HSE06 leaves a force of 1.4 eV/Å, net of any in the perfect cell, on an atom, so that state might gain up to some tenths of an eV by relaxing.", "The study in r²SCAN has these doubts, which the hybrid hasn't tested. With the Fermi level at the conduction-band bottom, Hf on Ti's site and a distant vacancy of Hf together cost 0.8 eV less, so there this vacancy may turn into such a pair.", "In the study in r²SCAN, the last hole at a charge of +2 is bound hardly more deeply, if at all, than one that traps itself in the perfect crystal, which gains 0.26 eV with its self-interaction avoided. So it may belong or pass to the host, and that charge may not be stable. In such a compound of Ti, HSE06's gap may be too wide as well as too narrow, and the levels' depths err with it."], "on_the_method": {"known_error": "This sort of defect wasn't checked systematically, but donors' levels deeper than 0.1 eV were 0.3 eV from measured ones on average, and anion vacancies' 0.5 eV."}}, "run_times": {"this_property": ["Our DFT code, r²SCAN single point (10 atoms, 72 k-points): 6 s on 4 vCPUs (AMD EPYC 9R45).", "Our DFT code, HSE06 single point with band energies (10 atoms, 64 k-points, bands at 1 k-point): 40 s on 16 vCPUs (AMD EPYC).", "Our DFT code, r²SCAN single point with band energies (10 atoms, 175 k-points, bands at 4 k-points): 6 s on 4 vCPUs (AMD EPYC 9R45).", "Our DFT code, r²SCAN DFPT Γ-point phonons, permittivity and Born charges with their ground state (10 atoms, 175 k-points, further k-points of its own for the field's response): 68 s on 4 vCPUs (AMD EPYC 9R45).", "pydefect, finite-size charge corrections, 52 runs: 2 to 4 s each on 4 vCPUs, summing to 2.0 min.", "Its runs, timed or not, include those on the perfect crystal, and the semilocal search for the defect's structures."]}}